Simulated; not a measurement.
{"formula": "KSbF5", "space_group": "Cm", "property": "effective masses", "method": {"name": "r²SCAN without spin–orbit coupling or phonons, as the bare bands' conductivity masses, averaged over each edge's carriers at 300 K", "program": "The DFT code and BoltzTraP2 26.3.1", "known_error": "We have no test on bands as narrow as its holes', whose masses depend strongly on the functional, and whose real carriers often hop as small polarons, while in our tests the electrons' masses of 12 semiconductors were 8% off HSE06's."}, "notes": ["A carrier's mass is the harmonic mean over directions.", "The distance to the next band is the least at one k-point, among the states within 0.1 eV of the edge.", "Values are capped at 50 mₑ. A heavier mass is only rough, and the interpolation's noise can make it far too light.", "Coordinates of k are in the reciprocal axes of the conventional cell.", "The remaining notes are on the crystal's structure and ground state.", "The gap of a halide in r²SCAN is typically 25 to 35% too narrow, by our tests."], "caution": "The crystal's structure or ground state is in some doubt; see the notes after the results.", "values": {"electron_mass_mₑ": 1.9, "electron_masses_by_direction_mₑ": {"along a": 1.3, "along b": 1.6, "normal to the ab plane": 6.4}, "electron_density_of_states_mass_mₑ": 2.0, "effective_density_of_conduction_states_at_300_K_per_cm3": 7e+19, "conduction_bottom_at": "zone-boundary point k = (0, 0, 0.5)", "distance_to_the_next_conduction_band_eV": 1.53, "hole_mass_mₑ": 10, "hole_masses_by_direction_mₑ": {"along b": 6.9, "along a": 7.2, "normal to the ab plane": "over 50"}, "hole_density_of_states_mass_mₑ": 14, "effective_density_of_valence_states_at_300_K_per_cm3": 1.3e+21, "valence_top_at": "near k = (0, 0.8, 0.5)", "distance_to_the_next_valence_band_eV": 1.33}, "structure": {"cell": {"a": 7.554, "b": 7.292, "c": 9.174, "beta": 104.34}, "sites": [["K", "2a", 0, 0, 0], ["K", "2a", -0.0528, 0, 0.5523], ["Sb", "2a", 0.4546, 0, 0.7417], ["Sb", "2a", 0.4865, 0, 0.2815], ["F", "2a", 0.2461, 0, 0.3098], ["F", "2a", 0.2297, 0, 0.8063], ["F", "2a", 0.619, 0, 0.9381], ["F", "2a", 0.7316, 0, 0.2662], ["F", "4b", 0.0568, 0.3182, 0.4351], ["F", "4b", 0.4162, 0.1849, 0.1348], ["F", "4b", 0.4176, 0.2761, 0.7667]], "relaxed_in": "r²SCAN", "starting_structure": "a calculated one from the Alexandria database"}, "ground_state": {"method": "r²SCAN", "program": "dft", "energy_above_hull_meV_per_atom": 39, "magnetic_order": "none"}, "notes_on_the_results": {"notes": ["Holes, whose edge lies at a point near k = (0, 0.8, 0.5): 6.91 mₑ along b, 7.23 along a and 280 normal to the ab plane, with a harmonic mean of 10.5. Their density-of-states mass, with all bands and valleys, is 14.1 mₑ. At the edge's own wavevector, the next band lies 1.72 eV lower. Among the states within 0.1 eV of the edge, that vertical distance falls to about 1.33 eV.", "The remaining notes are on the crystal's structure and ground state.", "The crystal's relaxation moved far from the starting structure."]}, "run_times": {"this_property": ["r²SCAN single point with band energies, 4 runs (14 atoms, 48 k-points): from 12 s (bands at 73 k-points) to 57 s (bands at 320 k-points) on 16 vCPUs (Intel Xeon), summing to 2.2 min.", "r²SCAN single point with band energies, 2 runs (14 atoms, 48 k-points): 11 s (bands at 1 k-point) and 41 s (bands at 42 k-points) on 4 vCPUs (Intel Xeon).", "BoltzTraP2, band interpolation and Boltzmann transport (14 atoms, 2 bands, 369 irreducible k-points): 4 s on 4 vCPUs (Intel Xeon).", "Together these used 40 vCPU-minutes."]}}